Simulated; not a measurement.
{"formula": "NaCuHfTeSe2", "space_group": "Cmcm", "property": "relaxed structure and formation energy", "method": {"name": "r²SCAN", "program": "dft", "known_error": "On compounds other than oxides and halides in our tests, it missed measured formation enthalpies by 0.06 eV per atom and volumes by 1.6% on average. Its competing phases and elements may have used any of our builds. Put on one zero, their energies agreed within 0.13 meV per atom in nine of ten, but about one magnetic run in fifty ended in another state."}, "notes": ["A learned potential took the relaxation's first steps, and DFT finished it. No distortion of lower symmetry was looked for, except any that an order of spins or orbitals brings, so the crystal may be unstable against one.", "The values with spin–orbit coupling rest on a further run, with no atom moved. All the others leave it out.", "The hull is built from a list of measured and predicted phases of these elements, in the same method. Most of those were relaxed by a learned potential and then loosely by DFT, which in a few left the potential's cell as it was.", "In our tests the cohesive energies of 22 transition metals missed by 0.4 eV per atom on average, and a compound carries its elements' errors in proportion.", "Our list of phases has no other structure of this formula, so none was compared.", "Its two gaps alone don't show whether spin–orbit coupling has inverted the bands.", "r²SCAN puts Cu's and Ag's filled d levels too high, so such a compound's gap is typically 0.6 to 1.1 eV too narrow, and can close."], "caution": "Some of these results are doubtful; see the notes after them.", "structure": {"cell": {"a": 3.879, "b": 14.097, "c": 10.516}, "sites": [["Na", "4c", 0, 0.2195, 0.25], ["Cu", "4c", 0, 0.5256, 0.25], ["Hf", "4a", 0, 0, 0], ["Te", "4c", 0, 0.9051, 0.25], ["Se", "8f", 0, 0.3763, 0.5633]], "relaxed_in": "r²SCAN", "before_relaxation": {"source": "a calculated one from the Open Quantum Materials Database", "space_group": "Cmcm", "cell": {"a": 3.861, "b": 14.137, "c": 10.483}, "sites": [["Na", "4c", 0, 0.2178, 0.25], ["Cu", "4c", 0, 0.5277, 0.25], ["Hf", "4a", 0, 0, 0], ["Te", "4c", 0, 0.9043, 0.25], ["Se", "8f", 0, 0.3744, 0.5605]]}}, "values": {"formation_energy_eV_per_atom": -1.08, "energy_above_hull_meV_per_atom": 30, "cohesive_energy_eV_per_atom": 4.19, "band_gap_eV": 0.1, "gap_is_direct": true, "least_direct_gap_eV": 0.1, "density_g_per_cm3": 6.36, "volume_Å3_per_atom": 23.96, "magnetic_order": "none", "formation_energy_with_spin_orbit_eV_per_atom": -1.076, "band_gap_with_spin_orbit_eV": 0.05, "least_direct_gap_with_spin_orbit_eV": 0.05, "dimensions_of_bonding": 3, "is_polar": false, "nearest_neighbours_Å": {"Cu–Se": 2.4, "Cu–Te": 2.58, "Hf–Se": 2.69, "Na–Se": 3.07}, "neighbours": {"Na": "4 Se at 3.07 Å and 2 Te at 3.26 Å [NaSe₄Te₂ trigonal prism]", "Cu": "2 Se at 2.40 Å, 2 Te at 2.58 Å and 4 Hf at 3.29 Å [CuSe₂Te₂ tetrahedron, angles 98 to 112°]", "Hf": "4 Se at 2.69 Å, 2 Te at 2.95 Å and 4 Cu at 3.29 Å [HfSe₄Te₂ octahedron, angles 86 to 94°]", "Te": "2 Cu at 2.58 Å (98° apart), 2 Hf at 2.95 Å and 2 Na at 3.26 Å", "Se": "1 Cu at 2.40 Å, 2 Hf at 2.69 Å and 2 Na at 3.07 Å"}, "shortest_distances_of_other_pairs_Å": {"Na–Cu": 3.35, "Na–Na": 3.88, "Cu–Cu": 3.88, "Hf–Hf": 3.88}, "lowest_mixture_of_other_formulas": [{"formula": "Na2HfSe3", "space_group": "C2/m", "share_of_atoms": 0.5, "formation_energy_eV_per_atom": -1.535, "structure_is_by_analogy": true}, {"formula": "Cu2HfTe3", "space_group": "C2/m", "share_of_atoms": 0.25, "formation_energy_eV_per_atom": -0.557, "structure_is_from": "the Materials Project"}, {"formula": "HfSe2", "space_group": "P-3m1", "share_of_atoms": 0.125, "formation_energy_eV_per_atom": -1.554, "structure_is_from": "the Materials Project"}, {"formula": "Cu7Te4", "space_group": "P-3m1", "share_of_atoms": 0.115, "formation_energy_eV_per_atom": -0.081, "structure_is_from": "OQMD"}, {"formula": "Cu", "share_of_atoms": 0.01}], "energy_above_that_mixture_meV_per_atom": 30}, "notes_on_the_results": {"notes": ["With a gap as narrow as this crystal's, r²SCAN can put the wrong valley lowest, as it does in Ge.", "Through its 2 Te and 4 Se, Na shares faces with 2 Na, edges with 3 Cu and 2 Hf, and corners with 2 Cu and 8 Hf. Through its 2 Te and 2 Se, Cu shares edges with 3 Na and 4 Hf, and corners with 2 Na and 2 Cu (Cu–Te–Cu 98°). Through its 2 Te and 4 Se, Hf shares edges with 2 Na, 4 Cu and 2 Hf, and corners with 8 Na and 2 Hf (Hf–Te–Hf 126°).", "The formation energy is relative to bcc Na, fcc Cu, hcp Hf, trigonal Te and trigonal Se.", "No lower state came from starting with parallel spins.", "The band gap is direct, at the zone-boundary point k = (0, 1, 0). Here k is in the reciprocal axes of the conventional cell."]}, "run_times": {"relaxation_and_ground_state": ["The learned potential PET-MAD, first guess at the structure, which DFT may not use (12 atoms): 11 s on 4 vCPUs (Intel Xeon).", "r²SCAN single point, 5 runs (12 atoms): from 14 s (120 k-points, light settings) to 26 s (120 k-points, spin-polarised, light settings) on 4 vCPUs (Intel Xeon), summing to 1.9 min.", "r²SCAN single point (12 atoms, 432 k-points): 31 s on 16 vCPUs (Intel Xeon).", "r²SCAN relaxation (12 atoms, 144 k-points, 6 steps): 21 s on 16 vCPUs (Intel Xeon).", "r²SCAN single point with band energies (12 atoms, 160 k-points, bands at 160 k-points): 21 s on 16 vCPUs (Intel Xeon).", "r²SCAN single point with band energies, 3 runs (12 atoms, 160 k-points): from 26 s (bands at 10 k-points) to 38 s (bands at 5 k-points) on 4 vCPUs (Intel Xeon), summing to 96 s.", "r²SCAN+SOC single point with band energies, 2 runs (12 atoms, 120 k-points): 24 s (bands at 9 k-points) and 32 s (with a search for the band edges over many further k-points) on 16 vCPUs.", "Together these used 49 vCPU-minutes."]}}